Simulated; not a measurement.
{"formula": "Rh3IrZn2", "space_group": "P4/mmm", "property": "band gap", "method": {"name": "HSE06, without phonons or spin–orbit coupling", "program": "dft", "known_error": "In our tests HSE06 closed several narrow gaps, of up to 0.3 eV, and an optical one of 0.75 eV. A zero can also be false where the real crystal has a lower symmetry."}, "structure": {"cell": {"a": 2.772, "c": 10.594}, "sites": [["Rh", "1a", 0, 0, 0], ["Rh", "2g", 0, 0, 0.3276], ["Ir", "1d", 0.5, 0.5, 0.5], ["Zn", "2h", 0.5, 0.5, 0.1602]], "relaxed_in": "r²SCAN", "starting_structure": "a calculated one from the Alexandria database"}, "values": {"band_gap_eV": 0.0, "band_gap_with_spin_orbit_eV": null}, "ground_state": {"method": "r²SCAN", "program": "dft", "energy_above_hull_meV_per_atom": 62, "band_gap_eV": 0.0, "band_gap_with_spin_orbit_eV": 0.0, "magnetic_order": "none"}, "notes_on_the_results": {"notes": ["HSE06 with spin–orbit coupling wasn't run, since so plain a metal would have no gap with it either."]}, "run_times": {"this_property": ["HSE06 single point with band energies (6 atoms, 200 k-points, bands at 7 k-points): 15 s on 16 vCPUs (AMD EPYC)."]}}